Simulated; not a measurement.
{"material": "amorphous LaTaO₄ on monolayer MoSe₂", "family": "amorphous insulators on monolayer channels", "design": {"channel": "MoSe2", "host": "La", "guest": "Ta", "share": 0.5, "nitrogen": 0}, "what": "one periodic stack of amorphous LaTaO₄ and monolayer MoSe₂, with two interfaces", "formula": "La19Mo12Ta19H8O80Se24", "method": "A stack is periodic, with one perfect trigonal prismatic sheet of 12 formula units between the two faces of a film of the insulator. The film was melted and quenched alone by the learned potential PET-MAD, with every mass set to 25 u, and four hydrogens on each face, which extra anions balance (two H₂O in an oxide). Restraints kept it within 21 Å, the anions apart, and each hydrogen on an anion near its face. That potential, with D3's dispersion, laid the sheet on the film and set the stack's height. Then r²SCAN+rVV10 relaxed its atoms for up to about eight steps at Γ, and r²SCAN at one other k-point lined up the sheet and the film's middle by the potentials at their atoms. The insulator's edges are medians over 6 cells of the glass alone, which PET-MAD quenched and r²SCAN relaxed. They are from PBE0 with 1/ε∞ of exact exchange, in one snapshot of PET-MAD's zero-point and 300 K vibrations. The sheet is cut from the 2H crystal, as r²SCAN+rVV10 relaxes that. Its edges are the free sheet's in HSE06, each moved as spin–orbit coupling moves r²SCAN's. The code is our DFT code, but for the crystal, the spin–orbit shifts and the glass's ε∞, which are VASP's.", "check_against_measurements": {"summary": "This method failed its check, against 20 barriers for holes by photoemission on MoS₂ and WS₂ of one or more layers. A change of insulator was 1.31 eV off (root mean square), where 0.5 was allowed and predicting no change gives 1.28. The values were 1.0 eV off, and the worst, one each of TiO₂ and ZnO, 2.5 eV. Three changes of channel on silica were 0.95 eV off, against 0.57. Six conduction edges by internal photoemission were from 0.4 eV too low to 1.4 eV too high. These figures are from before hydrogen was tethered to the anions in the melt. The channel's gap, which the barrier for electrons subtracts, is unchecked, as are the density, the permittivity and the bonds.", "properties": {}}, "caveats": ["The barriers rest on the dipoles of the film's faces, which the potential and the assumed amount of hydrogen set, and the standard errors leave that out. The potential feels no long-range field, and nothing keeps a film unpolarised. So a stack's barriers are for the film's middle, between faces whose own can differ by 2 eV. An insulator that is grown on a sheet may meet it quite differently, and its screening of the sheet's gap isn't included.", "A stack has a gap if r²SCAN gives it over 0.3 eV at its one k-point. The others are averaged in, and the mean is unsound if they are the majority.", "By our own rule, a cell is partly crystallised if its cations' strongest Bragg peak is over half a perfect crystal's. Glassy ones have 0.15 to 0.4 of it, and some lie between.", "The hybrid's gaps of these glasses can miss those of real films by about 2 eV either way. Silica's is 9.9 eV against a measured 8.9 (Afanas'ev and Stesmans, 2000).", "The quick quench leaves defects in some films, such as molecules of water, or silicon with under four anions."], "this_stack": {"electron_barrier_ev": 2.136, "hole_barrier_ev": 1.863, "r2scan_gap_at_one_k_point_ev": 1.989}, "mean_of_all_stacks": {"electron_barrier_ev": 2.312, "hole_barrier_ev": 1.686, "percent_with_a_gap": 100.0}, "partly_crystallised": false, "strongest_bragg_peak_of_the_cations": 0.258, "closest_pair_across_without_hydrogen": {"atoms": "Se–O", "angstrom": 3.12}, "hydrogens_on_no_anion": 0, "oxygens_with_two_or_more_hydrogens": 1, "quench_ps": 15.0, "structure_from_learned_potential": {"lattice_angstrom": [[11.46, 0.0, 0.0], [-5.73, 9.924, 0.0], [0.0, 0.0, 25.548]], "sites_fractional": [["Mo", 0.172, 0.6486, 0.0626], ["Se", 0.8386, 0.3146, 0.9975], ["Se", 0.8396, 0.3142, 0.1265], ["Mo", 0.3388, 0.9808, 0.0619], ["Se", 0.0056, 0.6476, 0.9978], ["Se", 0.0062, 0.6489, 0.1276], ["Mo", 0.172, 0.1468, 0.0614], ["Se", 0.8391, 0.8129, 0.9968], ["Se", 0.8378, 0.813, 0.1256], ["Mo", 0.3382, 0.4808, 0.0617], ["Se", 0.0051, 0.1471, 0.9967], ["Se", 0.0038, 0.146, 0.1257], ["Mo", 0.5046, 0.8145, 0.0617], ["Se", 0.1707, 0.4808, 0.9981], ["Se", 0.1721, 0.4804, 0.1268], ["Mo", 0.5067, 0.3134, 0.0621], ["Se", 0.1723, 0.9805, 0.9968], ["Se", 0.1727, 0.9819, 0.1266], ["Mo", 0.6724, 0.6461, 0.0616], ["Se", 0.3394, 0.314, 0.9969], ["Se", 0.3406, 0.3152, 0.1253], ["Mo", 0.8379, 0.9795, 0.0612], ["Se", 0.5055, 0.6473, 0.9972], ["Se", 0.5053, 0.6476, 0.1263], ["Mo", 0.672, 0.147, 0.062], ["Se", 0.3377, 0.8141, 0.9973], ["Se", 0.3394, 0.8152, 0.1269], ["Mo", 0.8398, 0.4817, 0.0629], ["Se", 0.5059, 0.1472, 0.9971], ["Se", 0.5061, 0.1472, 0.1267], ["Mo", 0.0064, 0.8143, 0.062], ["Se", 0.6731, 0.4787, 0.9983], ["Se", 0.6717, 0.4806, 0.1272], ["Mo", 0.005, 0.3138, 0.0619], ["Se", 0.6714, 0.9803, 0.9966], ["Se", 0.672, 0.9799, 0.1267], ["La", 0.5056, 0.319, 0.8056], ["O", 0.1128, 0.3516, 0.5508], ["O", 0.0476, 0.7055, 0.6645], ["Ta", 0.7743, 0.2328, 0.4335], ["Ta", 0.8362, 0.8468, 0.7849], ["O", 0.48, 0.2775, 0.2413], ["O", 0.8764, 0.8333, 0.4098], ["O", 0.489, 0.8836, 0.5285], ["O", 0.5193, 0.3086, 0.5219], ["O", 0.9142, 0.7049, 0.7663], ["O", 0.1851, 0.2697, 0.2304], ["Ta", 0.287, 0.1227, 0.708], ["O", 0.1934, 0.5467, 0.6603], ["O", 0.3006, 0.8057, 0.7553], ["O", 0.7313, 0.4381, 0.8156], ["La", 0.4051, 0.9336, 0.3713], ["O", 0.4112, 0.4246, 0.8566], ["O", 0.0938, 0.368, 0.7868], ["O", 0.9445, 0.0489, 0.7853], ["O", 0.2632, 0.7046, 0.3401], ["O", 0.6908, 0.5897, 0.8946], ["Ta", 0.079, 0.2146, 0.7569], ["O", 0.6967, 0.1846, 0.2433], ["O", 0.5919, 0.2805, 0.6183], ["Ta", 0.2203, 0.4971, 0.5088], ["Ta", 0.8387, 0.7033, 0.4596], ["O", 0.6205, 0.0697, 0.4185], ["O", 0.3293, 0.0184, 0.6644], ["O", 0.2887, 0.7581, 0.4427], ["O", 0.3977, 0.6381, 0.7815], ["O", 0.584, 0.3881, 0.3357], ["La", 0.0047, 0.1014, 0.5153], ["O", 0.3194, 0.0693, 0.7765], ["La", 0.9247, 0.9967, 0.645], ["O", 0.0369, 0.2312, 0.6887], ["La", 0.3564, 0.33, 0.3066], ["O", 0.2377, 0.1709, 0.4994], ["Ta", 0.3216, 0.845, 0.5075], ["Ta", 0.764, 0.56, 0.3317], ["O", 0.0958, 0.0546, 0.5882], ["La", 0.5122, 0.4507, 0.4475], ["Ta", 0.6827, 0.0165, 0.566], ["La", 0.5319, 0.6567, 0.864], ["O", 0.6754, 0.8671, 0.7809], ["La", 0.2908, 0.7878, 0.6524], ["O", 0.6561, 0.6884, 0.4681], ["O", 0.7718, 0.2234, 0.6764], ["O", 0.7365, 0.6953, 0.307], ["O", 0.4754, 0.1122, 0.8548], ["O", 0.0732, 0.085, 0.4221], ["La", 0.0761, 0.603, 0.397], ["O", 0.5327, 0.5239, 0.6288], ["O", 0.2925, 0.5941, 0.8808], ["La", 0.3266, 0.1265, 0.5723], ["O", 0.4512, 0.5421, 0.3772], ["O", 0.7405, 0.9536, 0.5093], ["O", 0.3534, 0.2696, 0.6568], ["Ta", 0.8875, 0.6855, 0.6909], ["O", 0.4601, 0.6432, 0.2708], ["O", 0.7814, 0.4526, 0.2782], ["O", 0.4654, 0.7491, 0.6879], ["O", 0.141, 0.1504, 0.3194], ["O", 0.7575, 0.5043, 0.6829], ["O", 0.8681, 0.3289, 0.3752], ["O", 0.2165, 0.8287, 0.8539], ["Ta", 0.5638, 0.4054, 0.6686], ["O", 0.5422, 0.0053, 0.7301], ["Ta", 0.5038, 0.8255, 0.756], ["O", 0.2331, 0.8698, 0.5683], ["O", 0.5422, 0.0112, 0.6192], ["O", 0.8397, 0.8272, 0.7098], ["O", 0.2022, 0.9498, 0.3832], ["O", 0.7393, 0.5488, 0.4089], ["O", 0.9534, 0.6679, 0.3428], ["O", 0.5238, 0.2383, 0.7164], ["Ta", 0.3747, 0.6213, 0.3335], ["O", 0.8507, 0.7388, 0.6229], ["Ta", 0.5912, 0.1363, 0.6748], ["O", 0.3336, 0.0057, 0.4767], ["O", 0.9787, 0.616, 0.8643], ["O", 0.867, 0.4514, 0.5822], ["Ta", 0.6968, 0.3566, 0.5425], ["O", 0.1039, 0.0374, 0.7069], ["La", 0.352, 0.5076, 0.6976], ["O", 0.5148, 0.1209, 0.3211], ["Ta", 0.3544, 0.9408, 0.8138], ["O", 0.2119, 0.6463, 0.5376], ["O", 0.1424, 0.4499, 0.4428], ["O", 0.2188, 0.4404, 0.3275], ["La", 0.6531, 0.6971, 0.5621], ["O", 0.8926, 0.1722, 0.4483], ["O", 0.5324, 0.8162, 0.3522], ["La", 0.7003, 0.893, 0.4186], ["O", 0.3933, 0.5252, 0.5097], ["O", 0.8302, 0.9945, 0.3415], ["La", 0.001, 0.9173, 0.3319], ["O", 0.6853, 0.1796, 0.5366], ["Ta", 0.2391, 0.0919, 0.4325], ["O", 0.8691, 0.1345, 0.5869], ["O", 0.6862, 0.6611, 0.8003], ["O", 0.7438, 0.5515, 0.5262], ["O", 0.6898, 0.8845, 0.6104], ["O", 0.8965, 0.8224, 0.52], ["O", 0.7748, 0.3724, 0.4726], ["La", 0.0319, 0.2384, 0.3653], ["O", 0.9043, 0.8264, 0.8481], ["La", 0.9858, 0.6932, 0.5645], ["O", 0.3623, 0.2451, 0.3987], ["Ta", 0.6105, 0.2738, 0.2803], ["O", 0.9955, 0.6817, 0.4679], ["La", 0.6814, 0.8568, 0.2765], ["O", 0.906, 0.9323, 0.2472], ["La", 0.9822, 0.3644, 0.6284], ["La", 0.1681, 0.6024, 0.8133], ["O", 0.2641, 0.2673, 0.7573], ["O", 0.4785, 0.8804, 0.8294], ["Ta", 0.8081, 0.6118, 0.8417], ["O", 0.5202, 0.4587, 0.7312], ["H", 0.1265, 0.188, 0.2505], ["H", 0.1997, 0.241, 0.1968], ["H", 0.7704, 0.2372, 0.2198], ["H", 0.9216, 0.8981, 0.215], ["H", 0.5347, 0.1086, 0.8806], ["H", 0.3176, 0.3974, 0.8518], ["H", 0.0467, 0.7077, 0.8743], ["H", 0.2569, 0.5722, 0.916]]}, "structure_after_r2scan": {"lattice_angstrom": [[11.46, 0.0, 0.0], [-5.73, 9.924, 0.0], [0.0, 0.0, 25.548]], "sites_fractional": [["Mo", 0.1908, 0.593, 0.0588], ["Se", 0.8563, 0.2588, 0.994], ["Se", 0.858, 0.2596, 0.1237], ["Mo", 0.3571, 0.9269, 0.0589], ["Se", 0.0242, 0.5925, 0.9938], ["Se", 0.0242, 0.5928, 0.124], ["Mo", 0.1898, 0.092, 0.0581], ["Se", 0.8574, 0.759, 0.9937], ["Se", 0.8571, 0.758, 0.1236], ["Mo", 0.3565, 0.4258, 0.0585], ["Se", 0.0227, 0.0914, 0.9933], ["Se", 0.0242, 0.0925, 0.1237], ["Mo", 0.5236, 0.7595, 0.0596], ["Se", 0.1896, 0.4248, 0.9938], ["Se", 0.1903, 0.4265, 0.1236], ["Mo", 0.5253, 0.2596, 0.0586], ["Se", 0.1904, 0.9255, 0.9932], ["Se", 0.1903, 0.9266, 0.1239], ["Mo", 0.6905, 0.5918, 0.0585], ["Se", 0.3577, 0.2592, 0.9933], ["Se", 0.3578, 0.2588, 0.1223], ["Mo", 0.8575, 0.9255, 0.059], ["Se", 0.5234, 0.5936, 0.9943], ["Se", 0.5233, 0.5913, 0.124], ["Mo", 0.6901, 0.0923, 0.0593], ["Se", 0.3586, 0.7614, 0.9943], ["Se", 0.3565, 0.7597, 0.1243], ["Mo", 0.8571, 0.4262, 0.0589], ["Se", 0.5248, 0.0926, 0.9939], ["Se", 0.5234, 0.0928, 0.1242], ["Mo", 0.0244, 0.7593, 0.0587], ["Se", 0.6914, 0.426, 0.9933], ["Se", 0.6905, 0.4258, 0.1242], ["Mo", 0.0238, 0.2586, 0.0586], ["Se", 0.6902, 0.9253, 0.9942], ["Se", 0.6908, 0.9258, 0.1247], ["La", 0.5021, 0.3368, 0.8076], ["O", 0.1135, 0.3842, 0.55], ["O", 0.0465, 0.7301, 0.6646], ["Ta", 0.76, 0.239, 0.4426], ["Ta", 0.8348, 0.8666, 0.7868], ["O", 0.454, 0.2774, 0.2451], ["O", 0.8718, 0.8476, 0.4087], ["O", 0.4838, 0.9039, 0.5311], ["O", 0.5153, 0.3218, 0.5229], ["O", 0.9147, 0.7336, 0.7668], ["O", 0.205, 0.2811, 0.2243], ["Ta", 0.2884, 0.1418, 0.71], ["O", 0.1886, 0.5688, 0.6708], ["O", 0.306, 0.832, 0.7581], ["O", 0.7297, 0.4569, 0.8116], ["La", 0.3945, 0.9476, 0.3734], ["O", 0.4005, 0.4375, 0.8574], ["O", 0.1007, 0.3864, 0.7885], ["O", 0.9446, 0.0672, 0.7872], ["O", 0.2485, 0.7159, 0.3492], ["O", 0.6797, 0.5889, 0.8945], ["Ta", 0.0819, 0.2319, 0.7577], ["O", 0.6927, 0.2223, 0.2332], ["O", 0.5961, 0.3066, 0.619], ["Ta", 0.2164, 0.5309, 0.5048], ["Ta", 0.8324, 0.7189, 0.4586], ["O", 0.6087, 0.083, 0.4207], ["O", 0.3254, 0.0344, 0.6659], ["O", 0.2671, 0.7124, 0.4584], ["O", 0.3968, 0.661, 0.7834], ["O", 0.5725, 0.3901, 0.3375], ["La", 0.0114, 0.1313, 0.5154], ["O", 0.3217, 0.0879, 0.7784], ["La", 0.9237, 0.0238, 0.6472], ["O", 0.0398, 0.2554, 0.6902], ["La", 0.3449, 0.3464, 0.3106], ["O", 0.2307, 0.16, 0.4995], ["Ta", 0.3116, 0.8493, 0.5105], ["Ta", 0.7513, 0.5687, 0.3317], ["O", 0.0933, 0.0832, 0.5908], ["La", 0.5031, 0.4623, 0.449], ["Ta", 0.6833, 0.038, 0.5668], ["La", 0.524, 0.6703, 0.8628], ["O", 0.6716, 0.8835, 0.7845], ["La", 0.285, 0.8018, 0.6522], ["O", 0.6515, 0.7037, 0.4688], ["O", 0.7796, 0.2543, 0.6765], ["O", 0.7171, 0.6998, 0.3076], ["O", 0.4651, 0.1328, 0.8608], ["O", 0.0663, 0.1009, 0.4208], ["La", 0.0488, 0.5942, 0.3989], ["O", 0.5306, 0.5457, 0.6293], ["O", 0.284, 0.6078, 0.8806], ["La", 0.3256, 0.1472, 0.5765], ["O", 0.4348, 0.5447, 0.3772], ["O", 0.733, 0.9605, 0.5128], ["O", 0.3536, 0.2879, 0.658], ["Ta", 0.8864, 0.7121, 0.6911], ["O", 0.4389, 0.6588, 0.2736], ["O", 0.7645, 0.4628, 0.2767], ["O", 0.4639, 0.7707, 0.6898], ["O", 0.1234, 0.1649, 0.3154], ["O", 0.7564, 0.5315, 0.6832], ["O", 0.8569, 0.3395, 0.3831], ["O", 0.2124, 0.8417, 0.8574], ["Ta", 0.5631, 0.428, 0.6686], ["O", 0.5545, 0.0299, 0.7282], ["Ta", 0.504, 0.852, 0.757], ["O", 0.2319, 0.8979, 0.5673], ["O", 0.55, 0.0481, 0.6168], ["O", 0.8349, 0.8499, 0.711], ["O", 0.1925, 0.9667, 0.3748], ["O", 0.7276, 0.5632, 0.4091], ["O", 0.9397, 0.6753, 0.3422], ["O", 0.5237, 0.2589, 0.7169], ["Ta", 0.3588, 0.6325, 0.3379], ["O", 0.8514, 0.7669, 0.6229], ["Ta", 0.5995, 0.1658, 0.675], ["O", 0.3157, 0.9859, 0.4649], ["O", 0.974, 0.631, 0.8635], ["O", 0.8675, 0.4712, 0.5814], ["Ta", 0.6991, 0.3824, 0.5407], ["O", 0.1044, 0.0616, 0.7099], ["La", 0.3538, 0.5301, 0.7019], ["O", 0.5137, 0.1174, 0.3162], ["Ta", 0.3512, 0.9602, 0.8189], ["O", 0.2042, 0.6655, 0.553], ["O", 0.1172, 0.4442, 0.4443], ["O", 0.2001, 0.4537, 0.3299], ["La", 0.6582, 0.7255, 0.563], ["O", 0.8748, 0.1683, 0.449], ["O", 0.5173, 0.8226, 0.3582], ["La", 0.6966, 0.9106, 0.4208], ["O", 0.3813, 0.5409, 0.5057], ["O", 0.8179, 0.0045, 0.3407], ["La", 0.9879, 0.9304, 0.3284], ["O", 0.6966, 0.202, 0.5266], ["Ta", 0.2261, 0.0964, 0.4294], ["O", 0.8689, 0.1582, 0.5862], ["O", 0.6817, 0.6766, 0.8013], ["O", 0.7379, 0.5697, 0.5282], ["O", 0.6874, 0.9098, 0.6134], ["O", 0.8945, 0.8397, 0.5186], ["O", 0.7712, 0.4012, 0.4712], ["La", 0.0119, 0.2486, 0.3662], ["O", 0.8941, 0.8389, 0.8512], ["La", 0.9843, 0.7154, 0.5646], ["O", 0.3528, 0.2545, 0.3996], ["Ta", 0.5935, 0.2808, 0.2802], ["O", 0.9878, 0.6934, 0.4679], ["La", 0.663, 0.8634, 0.2784], ["O", 0.8784, 0.9222, 0.2428], ["La", 0.9929, 0.3932, 0.627], ["La", 0.1634, 0.6178, 0.8113], ["O", 0.2681, 0.2865, 0.7587], ["O", 0.4827, 0.909, 0.8313], ["Ta", 0.8015, 0.6259, 0.8418], ["O", 0.5192, 0.4781, 0.7321], ["H", 0.1416, 0.2099, 0.2486], ["H", 0.2508, 0.2432, 0.2048], ["H", 0.7824, 0.2902, 0.2234], ["H", 0.8819, 0.8665, 0.2152], ["H", 0.5243, 0.1308, 0.8872], ["H", 0.3068, 0.4103, 0.8524], ["H", 0.0428, 0.7221, 0.8739], ["H", 0.2431, 0.5764, 0.9145]]}, "definitions": "The barrier for holes is the channel's valence edge less the insulator's, and that for electrons is the insulator's conduction edge less the channel's. By our own rule, the glass's valence edge passes over one filled level for every 20 anions, which in oxides usually puts it 0.2 to 0.7 eV under the highest, and with nitrogen can put it further. Its conduction edge passes over up to as many empty levels that are spread over fewer than ten atoms.", "run_times": ["r²SCAN and HSE06 on the channel in our DFT code, 2 runs (3 to 12 atoms): 10 to 58 s each on 16 vCPUs (AMD EPYC).", "melt, quench and vibrations of the glass with PET-MAD, 6 runs (96 atoms): 707 to 2,110 s each on 4 vCPUs (AMD EPYC, Intel Xeon).", "r²SCAN relaxation of the glass in our DFT code, 6 runs (96 atoms): 249 to 568 s each on 16 vCPUs (AMD EPYC).", "levels of the glass in our DFT code, once with HSE06 and twice with dielectric-dependent PBE0, 6 runs (96 atoms): 239 to 573 s each on 16 vCPUs (AMD EPYC, Intel Xeon).", "melt and quench of the film with PET-MAD, 16 runs (126 atoms): 955 to 2,095 s each on 4 vCPUs (AMD EPYC, Intel Xeon).", "relaxation of the sheet on the film with PET-MAD and D3, 16 runs (162 atoms): 455 to 770 s each on 4 vCPUs (AMD EPYC).", "r²SCAN+rVV10 relaxation of the stack in our DFT code, 15 runs (162 atoms): 79 to 463 s each on 16 vCPUs (AMD EPYC, Intel Xeon).", "r²SCAN+rVV10 relaxation of the stack in our DFT code, with no result as it stopped with an error, 2 runs: 568 to 605 s each on 16 vCPUs (AMD EPYC)."]}